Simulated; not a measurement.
{"formula": "ScGaO3", "space_group": "P6_3/mmc", "property": "phonon spectrum", "method": {"name": "harmonic phonons by finite displacements in r²SCAN", "program": "Our DFT code for the forces and phonopy 4.13 for the interpolation, with our own scripts for the force constants and sums", "known_error": "In our tests of r²SCAN, 11 of 136 crystals with a measured structure had an imaginary mode, and in 7 crystals whose lowest mode was at 20i to 73i cm⁻¹, VASP's lay within 9 cm⁻¹ of it."}, "notes": ["The force constants are from frozen waves at 8 distinct wavevectors, on a superlattice that is at least 13 Å across.", "The LO–TO splitting is from Born charges and ε∞ found by perturbation theory in our DFT code with r²SCAN.", "The optical frequencies at Γ are without the shift of the longitudinal modes.", "The zone's boundary is listed only where a wave doubles the cell.", "The dispersion's lines are in the reciprocal axes of the conventional cell, and run from Γ up to the wave that doubles the primitive cell. A point with * is interpolated, which is least sure for the lowest branches, and can make a real mode imaginary. At ζ = 0 the longitudinal modes have their shift for that direction. A mode with * that lies below the lowest calculated one may be the interpolation's own error.", "A negative frequency is an imaginary one.", "Wavevectors q are in the reciprocal axes of the conventional cell.", "The remaining notes are on the crystal's structure and ground state.", "The gap in r²SCAN is typically 20 to 30% too narrow, by our tests."], "caution": "Some of these results are doubtful; see the notes after them.", "values": {"has_imaginary_modes": true, "most_imaginary_frequency_cm-1": -108, "most_imaginary_at": "q = (1/4, 1/4, 0)", "highest_frequency_cm-1": 720, "optical_frequencies_at_gamma_cm-1": [115, 115, 122, 122, 149, 159, 159, 180, 228, 343, 347, 347, 347, 347, 417, 417, 421, 421, 433, 566, 583, 583, 584, 584, 661, 684, 692], "highest_longitudinal_frequency_at_gamma_cm-1": 720, "frequencies_at_zone_boundary_cm-1": {"M": [-92, 136, 154, 158, 187, 191, 212, 217, 247, 251, 308, 323, 366, 370, 376, 388, 392, 406, 416, 447, 454, 507, 526, 548, 566, 587, 597, 597, 686, 689], "L": [45, 45, 156, 156, 195, 195, 215, 215, 245, 245, 322, 322, 373, 373, 387, 387, 391, 391, 422, 422, 484, 484, 538, 538, 579, 579, 597, 597, 688, 688], "A": [66, 66, 66, 66, 107, 107, 150, 150, 150, 150, 271, 271, 347, 347, 347, 347, 419, 419, 419, 419, 437, 437, 583, 583, 583, 583, 670, 670, 702, 702]}, "dispersion_cm-1": {"(ζ, 0, 0)": {"ζ = 0": [0, 0, 0, 115, 115, 122, 122, 149, 159, 162, 180, 228, 343, 347, 347, 347, 417, 417, 421, 421, 433, 520, 566, 583, 584, 584, 661, 684, 692, 720], "ζ = 1/4": [52, 108, 128, 142, 157, 174, 175, 190, 221, 240, 264, 294, 297, 342, 354, 361, 373, 397, 402, 413, 481, 504, 530, 560, 589, 590, 628, 650, 702, 712], "ζ = 1/2": [-92, 136, 154, 158, 187, 191, 212, 217, 247, 251, 308, 323, 366, 370, 376, 388, 392, 406, 416, 447, 454, 507, 526, 548, 566, 587, 597, 597, 686, 689]}, "(ζ, ζ, 0)": {"ζ = 0": [0, 0, 0, 115, 115, 122, 122, 149, 159, 162, 180, 228, 343, 347, 347, 347, 417, 417, 421, 421, 433, 520, 566, 583, 584, 584, 661, 684, 692, 720], "ζ = 1/3*": [-131, 121, 189, 189, 217, 217, 234, 243, 301, 316, 327, 327, 358, 358, 368, 368, 400, 411, 411, 432, 455, 455, 540, 546, 551, 551, 631, 631, 676, 676], "ζ = 1/2": [-92, 136, 154, 158, 187, 191, 212, 217, 247, 251, 308, 323, 366, 370, 376, 388, 392, 406, 416, 447, 454, 507, 526, 548, 566, 587, 597, 597, 686, 689]}, "(0, 0, ζ)": {"ζ = 0": [0, 0, 0, 115, 115, 122, 122, 159, 159, 180, 228, 291, 347, 347, 347, 347, 417, 417, 421, 421, 433, 441, 583, 583, 584, 584, 661, 684, 692, 707], "ζ = 1/4*": [34, 34, 54, 94, 94, 137, 137, 153, 157, 157, 247, 286, 347, 347, 347, 347, 417, 417, 420, 420, 434, 439, 583, 583, 583, 583, 664, 678, 697, 706], "ζ = 1/2": [66, 66, 66, 66, 107, 107, 150, 150, 150, 150, 271, 271, 347, 347, 347, 347, 419, 419, 419, 419, 437, 437, 583, 583, 583, 583, 670, 670, 702, 702]}}, "density_of_states": {"bin_width_cm-1": 40, "percent_of_modes": [0, 2, 3, 6, 10, 7, 4, 7, 5, 14, 7, 3, 3, 7, 7, 5, 2, 6], "percent_imaginary": 1.8}, "mean_frequency_cm-1": null, "zero_point_energy_meV_per_atom": null, "vibrational_entropy_J_per_K_mol_atoms": null, "isochoric_heat_capacity_J_per_K_mol_atoms": null}, "structure": {"cell": {"a": 3.286, "c": 11.755}, "sites": [["Sc", "2a", 0, 0, 0], ["Ga", "2c", "1/3", "2/3", 0.25], ["O", "2b", 0, 0, 0.25], ["O", "4f", "1/3", "2/3", 0.0841]], "relaxed_in": "r²SCAN", "starting_structure": "a calculated one from the Alexandria database"}, "ground_state": {"method": "r²SCAN", "program": "our DFT code", "energy_above_hull_meV_per_atom": 14, "magnetic_order": "none"}, "notes_on_the_results": {"notes": ["There are imaginary modes at 2 of the 8 wavevectors that were calculated. The lowest calculated mode is 108i cm⁻¹ at q = (1/4, 1/4, 0). It has 55% of its kinetic energy on Sc and 43% on O, and moves the atoms mostly along c. O moves furthest. So the crystal would distort at 0 K, unless zero-point motion prevents it. Heat can make such a structure stable, which harmonic phonons can't show.", "The sums over the modes don't count as values, since they need every mode to be real. With every imaginary mode, which is 1.8% of all, taken as a real one of the same size, the sums over the zone give a mean frequency of 374 cm⁻¹, a zero-point energy of 69.6 meV per atom, and at 298 K an entropy of 17.5 and a heat capacity of 18.7 J/(K·mol of atoms).", "The remaining notes are on the crystal's structure and ground state.", "The crystal lies 14 meV per atom above another structure of this formula, one from the Materials Project in space group P6_3cm."]}, "run_times": {"this_property": ["Our DFT code, r²SCAN single point, 23 runs: from 7 s (10 atoms, 96 k-points) to 60 s (20 atoms, 48 k-points) on 4 vCPUs (AMD EPYC), summing to 11 min.", "Our DFT code, r²SCAN single point, 19 runs (40 atoms, 24 k-points): 16 to 25 s each on 16 vCPUs (AMD EPYC), summing to 6.5 min.", "Our DFT code, r²SCAN DFPT permittivity and Born charges with their ground state (10 atoms, 98 k-points, further k-points of its own for the field's response): 20 s on 4 vCPUs (AMD EPYC).", "phonopy, phonon spectrum and thermal properties from given force constants (10 atoms): 3 s on 4 vCPUs (Intel Xeon).", "phonopy, phonon density of states from given force constants (10 atoms): 2 s on 4 vCPUs (Intel Xeon).", "phonopy, phonon dispersion from given force constants (10 atoms): 2 s on 4 vCPUs (Intel Xeon).", "Together these used 2.5 vCPU-hours."]}}